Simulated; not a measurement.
{"material": "amorphous Sc₀.₆Ti₀.₄O₁.₂₄N₀.₃₁ on GaN", "family": "amorphous insulators on GaN and silicon carbide", "design": {"channel": "GaN", "host": "Sc", "guest": "Ti", "share": 0.4, "nitrogen": 0.2}, "what": "one cell of amorphous Sc₀.₆Ti₀.₄O₁.₂₄N₀.₃₁", "formula": "Sc25Ti17N13O52", "method": "Quenched from the melt with the learned potential PET-MAD, which also gave the vibrations, and relaxed with its cell in r²SCAN (our DFT code). The gap with vibrations is from one snapshot, so its difference from the gap at rest is noisy. A gap is at Γ. It passes over one filled level for every 20 anions, and up to as many empty ones that are spread over fewer than ten atoms. The optical permittivity is from r²SCAN in VASP.", "check_against_measurements": {"summary": "Barriers for holes were compared with 18 photoemission values from three groups, mostly of simple oxides on GaN. A change of insulator within one group's values was 0.63 eV off, against 1.03 eV for predicting no change, but among the metal oxides alone it was hardly better than predicting no change. Barriers for electrons failed the same check (1.6 eV off, no better than no change), and oxynitrides, the interface's own dipole and the other properties are unchecked.", "properties": {"barrier for holes": {"bar": "missed, with an error in a change of 0.63 eV, where 0.5 was allowed and predicting no change gives 1.03", "least_change_taken_as_resolved": "0.65 eV"}}, "failed": {"barrier for electrons": "an error in a change of 1.63 eV, against a bar of 0.50 and 1.60 for predicting no change"}}, "known_limit": "Against 12 measured cases on GaN and SiC, ten of this method's conduction edges were within about 0.8 eV, as often high as low. MgO's was about 3 eV too low, and that of an oxide of Al and Ti 1.5 eV too high. So a change in the barrier for electrons between insulators was no better than predicting none.", "caveats": ["By our own rule, a cell is partly crystallised if its cations' strongest Bragg peak is over half a perfect crystal's. Glassy ones have 0.15 to 0.4 of it, and some lie between.", "The hybrid's gaps of these glasses can miss those of real films by about 2 eV either way. Silica's is 9.9 eV against a measured 8.9 (Afanas'ev and Stesmans, 2000), and MgO's barriers on GaN are 2.3 eV for holes and 0.1 for electrons, against a measured 1.2 and 2.8 (Supardan and colleagues, 2019)."], "quench_ps": 13.8, "partly_crystallised": false, "density_g_cm3": 3.675, "optical_permittivity_zz": 4.982, "gap_ev": {"r2scan": 2.848, "hse06": 3.827, "dielectric_dependent_pbe0": 4.165, "dielectric_dependent_pbe0_with_vibrations": 3.926}, "cations": {"Sc": {"anions_around": 5.68, "median_bond_angstrom": 2.113}, "Ti": {"anions_around": 5.353, "median_bond_angstrom": 1.941}}, "largest_force_left_ev_angstrom": 0.023, "structure_from_learned_potential": {"lattice_angstrom": [[11.007, 0.0, 0.0], [0.0, 11.007, 0.0], [0.0, 0.0, 11.007]], "sites_fractional": [["Ti", 0.5441, 0.7767, 0.7832], ["Ti", 0.536, 0.8488, 0.2518], ["Sc", 0.9743, 0.0483, 0.7562], ["Ti", 0.7398, 0.5496, 0.8317], ["O", 0.2426, 0.9101, 0.131], ["Ti", 0.7174, 0.3736, 0.6255], ["Ti", 0.2729, 0.3227, 0.2277], ["Sc", 0.2248, 0.4354, 0.6525], ["N", 0.6558, 0.9848, 0.2182], ["O", 0.4106, 0.3572, 0.6394], ["O", 0.5006, 0.565, 0.39], ["Ti", 0.0999, 0.5804, 0.3016], ["O", 0.3218, 0.5985, 0.0607], ["Ti", 0.0047, 0.709, 0.1035], ["N", 0.7845, 0.0602, 0.7981], ["O", 0.1833, 0.3435, 0.0749], ["O", 0.2401, 0.4877, 0.2881], ["O", 0.7655, 0.6115, 0.4713], ["O", 0.6176, 0.9107, 0.8771], ["Sc", 0.9751, 0.3723, 0.7586], ["O", 0.0654, 0.5298, 0.7066], ["Sc", 0.7945, 0.8341, 0.8466], ["N", 0.6551, 0.6837, 0.8829], ["N", 0.8512, 0.777, 0.0617], ["O", 0.5979, 0.0508, 0.5505], ["Ti", 0.0511, 0.2592, 0.9959], ["Sc", 0.4995, 0.2319, 0.52], ["Sc", 0.6842, 0.7686, 0.5187], ["O", 0.2678, 0.4189, 0.8303], ["Sc", 0.403, 0.5631, 0.2306], ["Sc", 0.6751, 0.6736, 0.0689], ["O", 0.7646, 0.5085, 0.0034], ["O", 0.1225, 0.2903, 0.5954], ["N", 0.259, 0.1462, 0.2008], ["O", 0.6985, 0.849, 0.6828], ["O", 0.4433, 0.082, 0.0878], ["Sc", 0.8045, 0.8679, 0.226], ["O", 0.1052, 0.0949, 0.0318], ["O", 0.8126, 0.1466, 0.3897], ["Sc", 0.3475, 0.7749, 0.0192], ["Sc", 0.5878, 0.3771, 0.0894], ["O", 0.1549, 0.9823, 0.402], ["O", 0.5221, 0.6993, 0.624], ["O", 0.6432, 0.2344, 0.6725], ["Sc", 0.0736, 0.1083, 0.2212], ["Sc", 0.6662, 0.5193, 0.3381], ["O", 0.9518, 0.9769, 0.2612], ["Sc", 0.9221, 0.5738, 0.5645], ["O", 0.0066, 0.4214, 0.9434], ["N", 0.4345, 0.9072, 0.7034], ["Sc", 0.1945, 0.4985, 0.976], ["O", 0.0089, 0.2096, 0.8338], ["O", 0.3601, 0.1099, 0.5888], ["O", 0.5204, 0.8218, 0.0765], ["O", 0.3192, 0.5787, 0.5937], ["Ti", 0.8793, 0.4293, 0.1084], ["Sc", 0.1451, 0.889, 0.5756], ["O", 0.5725, 0.5472, 0.1569], ["O", 0.535, 0.1194, 0.8374], ["O", 0.6768, 0.1925, 0.0489], ["N", 0.7509, 0.3851, 0.217], ["Ti", 0.6378, 0.0242, 0.7293], ["Ti", 0.2424, 0.8575, 0.2855], ["Ti", 0.2734, 0.0685, 0.0316], ["O", 0.8622, 0.6434, 0.7597], ["Sc", 0.7751, 0.2021, 0.2068], ["Sc", 0.4145, 0.2999, 0.8208], ["N", 0.9377, 0.2532, 0.1197], ["O", 0.3098, 0.9361, 0.9184], ["O", 0.9676, 0.8697, 0.8038], ["O", 0.1833, 0.7608, 0.7064], ["O", 0.3011, 0.8182, 0.509], ["Sc", 0.2123, 0.1683, 0.4849], ["O", 0.9905, 0.82, 0.5205], ["Sc", 0.433, 0.9507, 0.5187], ["Sc", 0.6921, 0.2327, 0.864], ["O", 0.5585, 0.856, 0.4228], ["Sc", 0.0411, 0.6999, 0.7977], ["N", 0.8806, 0.3876, 0.5805], ["Sc", 0.9551, 0.2447, 0.4883], ["O", 0.3032, 0.1629, 0.8851], ["N", 0.7883, 0.9007, 0.4207], ["O", 0.5674, 0.171, 0.3494], ["O", 0.1705, 0.0138, 0.7092], ["Ti", 0.3252, 0.0241, 0.7718], ["O", 0.3442, 0.2511, 0.3952], ["O", 0.3991, 0.9786, 0.3202], ["Ti", 0.3383, 0.7311, 0.6579], ["O", 0.0773, 0.2289, 0.3587], ["O", 0.6697, 0.7368, 0.2522], ["O", 0.3967, 0.7123, 0.8332], ["N", 0.4268, 0.3405, 0.1818], ["Ti", 0.6803, 0.0373, 0.3997], ["O", 0.7959, 0.3729, 0.8038], ["N", 0.9792, 0.5539, 0.1765], ["Sc", 0.593, 0.0186, 0.0223], ["O", 0.643, 0.5094, 0.6943], ["O", 0.1006, 0.6728, 0.9661], ["Sc", 0.4948, 0.5209, 0.5666], ["O", 0.6177, 0.3877, 0.4867], ["O", 0.3766, 0.7524, 0.2547], ["N", 0.1092, 0.7448, 0.2502], ["Ti", 0.9437, 0.9573, 0.4361], ["O", 0.0513, 0.5548, 0.4512], ["O", 0.9746, 0.0717, 0.5657], ["Ti", 0.4262, 0.1331, 0.2497], ["O", 0.5558, 0.3628, 0.9101]]}, "structure_after_r2scan": {"lattice_angstrom": [[11.094, -0.309, -0.242], [-0.309, 11.348, -0.085], [-0.242, -0.085, 10.607]], "sites_fractional": [["Ti", 0.5514, 0.7656, 0.8036], ["Ti", 0.5189, 0.8619, 0.2362], ["Sc", 0.9712, 0.0508, 0.7617], ["Ti", 0.7438, 0.5428, 0.8324], ["O", 0.2045, 0.9172, 0.1393], ["Ti", 0.7103, 0.3753, 0.6195], ["Ti", 0.2925, 0.3189, 0.2482], ["Sc", 0.2032, 0.4586, 0.6303], ["N", 0.6518, 0.0014, 0.2138], ["O", 0.3933, 0.3798, 0.6467], ["O", 0.5261, 0.5956, 0.3989], ["Ti", 0.1266, 0.569, 0.3079], ["O", 0.3355, 0.5992, 0.0522], ["Ti", 0.0196, 0.7066, 0.1187], ["N", 0.7896, 0.0766, 0.7937], ["O", 0.1979, 0.3449, 0.0797], ["O", 0.2695, 0.4943, 0.2816], ["O", 0.777, 0.6186, 0.4536], ["O", 0.649, 0.8939, 0.8967], ["Sc", 0.9737, 0.3717, 0.7572], ["O", 0.0509, 0.5397, 0.7018], ["Sc", 0.8102, 0.8084, 0.8629], ["N", 0.652, 0.6634, 0.894], ["N", 0.8628, 0.7597, 0.0765], ["O", 0.6256, 0.0225, 0.5669], ["Ti", 0.0576, 0.261, 0.0009], ["Sc", 0.4712, 0.2553, 0.5222], ["Sc", 0.6713, 0.7586, 0.5074], ["O", 0.2409, 0.4399, 0.8257], ["Sc", 0.4208, 0.5868, 0.2279], ["Sc", 0.6983, 0.6456, 0.0805], ["O", 0.7701, 0.4945, 0.0055], ["O", 0.1033, 0.298, 0.6061], ["N", 0.2711, 0.1505, 0.2074], ["O", 0.7067, 0.8294, 0.6916], ["O", 0.437, 0.0877, 0.0691], ["Sc", 0.7906, 0.876, 0.2168], ["O", 0.1033, 0.1017, 0.0299], ["O", 0.7969, 0.1562, 0.3891], ["Sc", 0.3241, 0.7766, 0.0105], ["Sc", 0.5936, 0.3618, 0.0925], ["O", 0.1581, 0.9818, 0.3988], ["O", 0.5206, 0.6978, 0.6373], ["O", 0.6168, 0.2468, 0.661], ["Sc", 0.0953, 0.0775, 0.2297], ["Sc", 0.6696, 0.4995, 0.3478], ["O", 0.944, 0.9744, 0.2613], ["Sc", 0.9301, 0.5627, 0.5451], ["O", 0.0084, 0.419, 0.9464], ["N", 0.4356, 0.9051, 0.6968], ["Sc", 0.1866, 0.5041, 0.9902], ["O", 0.0136, 0.2154, 0.8306], ["O", 0.373, 0.1171, 0.597], ["O", 0.4818, 0.8622, 0.0601], ["O", 0.3163, 0.5908, 0.5766], ["Ti", 0.8905, 0.421, 0.1109], ["Sc", 0.1543, 0.8871, 0.57], ["O", 0.5825, 0.528, 0.1673], ["O", 0.5398, 0.0867, 0.8307], ["O", 0.6717, 0.196, 0.0424], ["N", 0.765, 0.3769, 0.2224], ["Ti", 0.6558, 0.9934, 0.7361], ["Ti", 0.2444, 0.8595, 0.2908], ["Ti", 0.2691, 0.0747, 0.0132], ["O", 0.8673, 0.6456, 0.7855], ["Sc", 0.7854, 0.1965, 0.1976], ["Sc", 0.3788, 0.3328, 0.8267], ["N", 0.9391, 0.2581, 0.1164], ["O", 0.2929, 0.9454, 0.9086], ["O", 0.973, 0.8719, 0.8124], ["O", 0.1905, 0.7623, 0.6992], ["O", 0.3064, 0.8271, 0.4934], ["Sc", 0.1937, 0.1639, 0.5203], ["O", 0.9901, 0.8213, 0.5222], ["Sc", 0.4457, 0.9713, 0.502], ["Sc", 0.6717, 0.2284, 0.8481], ["O", 0.5511, 0.8567, 0.4154], ["Sc", 0.0496, 0.7107, 0.7974], ["N", 0.8685, 0.3881, 0.5648], ["Sc", 0.948, 0.2422, 0.483], ["O", 0.3066, 0.1716, 0.8779], ["N", 0.7804, 0.899, 0.418], ["O", 0.5294, 0.1323, 0.3953], ["O", 0.1837, 0.0296, 0.6802], ["Ti", 0.3534, 0.0292, 0.7602], ["O", 0.3068, 0.281, 0.4264], ["O", 0.3934, 0.969, 0.3019], ["Ti", 0.3464, 0.7437, 0.6462], ["O", 0.0715, 0.1987, 0.3668], ["O", 0.644, 0.7556, 0.2182], ["O", 0.3952, 0.7221, 0.8368], ["N", 0.4513, 0.3106, 0.2144], ["Ti", 0.6797, 0.0377, 0.4027], ["O", 0.7887, 0.3721, 0.7961], ["N", 0.0093, 0.5447, 0.1718], ["Sc", 0.5846, 0.0185, 0.0143], ["O", 0.6512, 0.5158, 0.6818], ["O", 0.1188, 0.6871, 0.9746], ["Sc", 0.4864, 0.5297, 0.5678], ["O", 0.5957, 0.3933, 0.4788], ["O", 0.3693, 0.7561, 0.234], ["N", 0.1179, 0.7306, 0.2757], ["Ti", 0.9382, 0.9504, 0.4418], ["O", 0.0741, 0.519, 0.4567], ["O", 0.9652, 0.0742, 0.5662], ["Ti", 0.4335, 0.1328, 0.2344], ["O", 0.5425, 0.3537, 0.9088]]}, "run_times": ["r²SCAN and HSE06 on the channel's crystal in our DFT code (4 atoms): 11 s on 16 vCPUs (Intel Xeon).", "melt, quench and vibrations of the glass with PET-MAD, 6 runs (107 atoms): 1,372 to 1,463 s each on 4 vCPUs (Intel Xeon).", "r²SCAN relaxation of the glass in our DFT code, 6 runs (107 atoms): 263 to 483 s each on 16 vCPUs (AMD EPYC, Intel Xeon).", "levels of the glass in our DFT code, once with HSE06 and twice with dielectric-dependent PBE0, 6 runs (107 atoms): 441 to 778 s each on 16 vCPUs (Intel Xeon).", "melt and quench of the insulator on the channel with PET-MAD, 10 runs (291 atoms): 574 to 1,604 s each on 16 vCPUs (AMD EPYC, Intel Xeon).", "r²SCAN relaxation of the stack in our DFT code, 10 runs (381 atoms): 339 to 1,363 s each on 16 vCPUs (Intel Xeon)."]}